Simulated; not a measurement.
{"formula": "GaTa4Se8", "space_group": "F-43m", "property": "Bader charges", "method": {"name": "r²SCAN, with Bader's analysis of the density", "program": "our DFT code", "known_error": "In our tests on over 100 crystals, our DFT code's and VASP's mean charges of an element differed by 0.01 e in the median, and by about 0.3 e at most, in perchlorates, where our DFT code's match a calculation with all the electrons."}, "notes": ["A Bader charge is not an oxidation state: in a salt it's usually smaller, and in an alloy it also counts how the atoms share the space.", "Our own script averages the atoms' charges, and gives any maximum of the density on a bond between two like atoms of a non-metal or metalloid to those atoms.", "Electrons between the atoms, as in an electride, count as an atom's unless the density has a maximum there.", "The values leave out spin–orbit coupling."], "values": {"mean_charges_e": {"Ga": 1.07, "Ta": 1.51, "Se": -0.89}, "mean_basin_volumes_Å3": {"Ga": 15.0, "Ta": 14.4, "Se": 26.5}}, "structure": {"cell": {"a": 10.442}, "sites": [["Ga", "4a", 0, 0, 0], ["Ta", "16e", 0.3979, 0.3979, 0.3979], ["Se", "16e", 0.1348, 0.1348, 0.1348], ["Se", "16e", 0.6352, 0.6352, 0.6352]], "relaxed_in": "r²SCAN", "starting_structure": "a measured one from the Crystallography Open Database"}, "ground_state": {"method": "r²SCAN", "program": "our DFT code", "energy_above_hull_meV_per_atom": 2, "magnetic_order": "none"}, "notes_on_the_results": {"notes": ["The remaining notes are on the crystal's structure and ground state.", "The ground state's Fermi level lies about 0.3 eV above a gap of about 0.4 eV, with 1 electron between them for every 13 atoms."]}, "run_times": {"this_property": ["Our DFT code, r²SCAN single point with Bader charges (13 atoms, 7×7×7 k-mesh): 41 s on 4 vCPUs (AMD EPYC)."]}}